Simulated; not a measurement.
{"step": "SiClN(C(CH3)(NCH3))(CH3)* → Me-amd* + SiCl*", "abbreviations": {"Me-amd": "N,N'-dimethylacetamidinate, C4H9N2"}, "face": "IrSi(011)", "about": "Part of a network of reactions for the thermal atomic layer deposition of IrSi on itself. The slab was cut from the crystal at rev-vdW-DF2's lattice (a = 5.556, b = 3.295, c = 6.265 Å), and is 7.4 Å thick, with its lowest 50% of atoms held and Si outermost. In rev-vdW-DF2 it had the lowest surface energy, by only 1 to 3%, of 38 endings of 9 low-index faces that aren't polar, each in its smallest cell, at chemical potentials midway between those of the film's equilibria with its two neighbouring solids. In rev-vdW-DF2's tests of this slab with Cl, CO and an adatom, a finer k-mesh than the energies' moved an energy of adsorption by up to 0.03 eV (1.6%), and more held layers by 0.07 eV (4.1%), where the percentages are of those energies' mean size.", "method": "Plane-wave PAW DFT in our DFT code. rev-vdW-DF2 made the structures and vibrations, from starts that learned potentials proposed, and r²SCAN+rVV10, optB88-vdW and RPBE are single points on those structures. optB88-vdW is close kin to rev-vdW-DF2, so their agreement shows little, and RPBE has no dispersion, so it binds large fragments too weakly. A star marks what is adsorbed. Each fragment is alone in its cell on a clean face, where a film that grows is crowded and rough. Energies are electronic, with no zero-point energy unless they say so. The slab is Ir48Si48, with its lowest 48 atoms held, in a cell of 1.57 nm² by 25 Å, with a dipole correction. Its k-mesh is 2×2 shifted for structures and 2×2 shifted for energies, which are extrapolated from a Gaussian smearing of 0.2 eV. Each energy had a search for lower electronic states. rev-vdW-DF2's also tested for a magnet, and the other methods have spin only where it found one. Wavenumbers are with the slab held still, so by the reduced mass the stretch of a bond to one of its atoms is too low, by up to about half where that atom is much the lighter. Reactants and products are each at their lowest found, and apart, from runs that aren't among those timed here. Atoms count as bonded within 1.22 times the sum of their covalent radii plus 0.1 Å, and hollows of different stacking aren't told apart.", "search": "The learned potential PET-MAD began 18 scans and 40 guesses with the bonds half made, and refined the lowest, which it also tried at 24 other places. Another learned potential climbed from 32 copies of the lowest tops. DFT tried 3 of the lowest paths, and a lower one may exist. Moves between sites and conformers are taken to be faster than the step. One calculator jumped between all these structures, which is the likely cause of any warning on its trajectory's energy.", "known_errors": ["Against 15 barriers of small molecules on Ru, Rh, Ir and NiAl, derived from measurements (three are those of functionals that match molecular beams, one of them RPBE), the mean absolute error was 0.41 eV (46% of the mean size) in rev-vdW-DF2, 0.50 (55%) in r²SCAN+rVV10, 0.35 (39%) in optB88-vdW and 0.16 (18%) in RPBE. On average rev-vdW-DF2 put the 7 from the gas 0.56 eV (77%) too low, the 5 splittings on the surface 0.29 eV (31%) too low and the 3 recombinations 0.28 eV (22%) too high. In rev-vdW-DF2, 29 differences between them of over 0.2 eV (0.87 on average) were 58% off, and 86% had the right sign. So rev-vdW-DF2 missed our pass mark (0.2 eV and 25%, with differences under 50% off and 85% right in sign). RPBE met it. Trends between faces are barely tested. No measured case had a halogen, a precursor or a large ligand, or was on Mo or a silicide.", "A random 162 steps were searched again on PET-MAD alone, about three times as hard and from another seed. In rev-vdW-DF2 its top was over 0.1 eV lower (about 14% of a typical barrier) in 24, and that much higher in 11. Only 10 of the lower ones were converged saddles that lead to the products, and those were at most 0.5 eV lower.", "As a test of the program alone, VASP made r²SCAN+rVV10 single points on the same structures for 1099 steps of smaller fragments without spin. Its barriers differed from our DFT code's by a mean 0.004 eV (0.6% of their mean size), and by at most 0.03."], "outcome": "The top is a saddle that was converged on DFT's forces, with a negative curvature along its mode. DFT relaxations from its two sides gave the structures before and after it. Those could stop at 0.05 eV/Å, so either may be a shelf and no true minimum.", "top_above_the_reactants_eV": {"rev-vdW-DF2": 0.96, "r²SCAN+rVV10": 1.14, "optB88-vdW": 0.98, "RPBE": 1.08, "range": "0.18 eV, 17% of their mean size (0.18 eV without RPBE)"}, "reaction_energy_eV": {"rev-vdW-DF2": 0.49, "r²SCAN+rVV10": 0.54, "optB88-vdW": 0.54, "RPBE": 0.18, "range": "0.36 eV, 82% of their mean size (0.05 eV without RPBE)", "signs": "agree"}, "rates": {"about": "By transition-state theory, at kT/h over the highest in free energy of the top and the two sides, with no tunnelling, diffusion or count of equivalent paths. Where two fragments meet, a constant is per site, and is to be multiplied by both coverages. The adsorbate's atoms vibrate harmonically on a rigid slab, with imaginary modes and those under 50 cm⁻¹ raised to that, which understates the entropy of what is loosely bound.", "°C": [200, 300, 400], "forward": {"rev-vdW-DF2_zero_point_change_to_the_top_eV": -0.04, "rev-vdW-DF2_prefactor_over_the_top_at_300_°C_per_s": "1.9e+12", "log10_rate_constant_per_s": {"rev-vdW-DF2": [2.4, 4.1, 5.3], "r²SCAN+rVV10": [0.5, 2.6, 4.0], "optB88-vdW": [2.2, 4.0, 5.3], "RPBE": [1.1, 3.1, 4.5], "range": [1.9, 1.5, 1.3], "range_without_RPBE": [1.9, 1.5, 1.3]}}, "backward": {"rev-vdW-DF2_zero_point_change_to_the_top_eV": -0.02, "rev-vdW-DF2_prefactor_over_the_top_at_300_°C_per_s": "1.0e+12", "log10_rate_constant_per_s": {"rev-vdW-DF2": [7.1, 8.0, 8.6], "r²SCAN+rVV10": [5.8, 6.9, 7.6], "optB88-vdW": [7.6, 8.4, 8.9], "RPBE": [2.6, 4.2, 5.4], "range": [5.0, 4.2, 3.5], "range_without_RPBE": [1.8, 1.5, 1.3]}}}, "in_rev-vdW-DF2": {"apart": {"SiClN(C(CH3)(NCH3))(CH3)*": "N to 1 Si; Si to 2 Ir", "Me-amd*": "N to 1 Si (×2)", "SiCl*": "Si to 3 Ir and 2 Si"}, "along_the_path": {"before": {"eV_against_the_top_on_the_structures_mesh": -0.27, "parting_N11–Si16_Å": 1.84, "bonded": "N to 1 Si; Si to 2 Ir"}, "top": {"eV_against_the_top_on_the_structures_mesh": 0.0, "parting_N11–Si16_Å": 2.44, "bonded": "N to 1 Si (×2); Si to 2 Ir"}, "after": {"eV_against_the_top_on_the_structures_mesh": -0.05, "parting_N11–Si16_Å": 2.95, "bonded": "N to 1 Si (×2); Si to 2 Ir"}}, "at_the_top": {"bonds_to_the_slab_Å": {"N5–Si(s)": [1.89], "N11–Si(s)": [1.94], "Si16–Ir(s)": [2.3, 2.33]}, "own_bonds_Å": {"C1–N5": 1.48, "N5–C6": 1.34, "C6–C7": 1.5, "C6–N11": 1.39, "N11–C12": 1.48, "Si16–Cl17": 2.11}, "bader_charge_e": -0.01, "bader_charges_e": {"C1": 0.3, "N5": -1.33, "C6": 0.93, "C7": 0.02, "N11": -1.31, "C12": 0.29, "Si16": 1.52, "Cl17": -0.74}, "work_function_eV": {"clean": 4.95, "with_it": 3.88}, "d_band_centre_of_the_bonded_atoms_when_clean_eV": -2.11, "largest_move_of_a_slab_atom_Å": 0.23, "wavenumbers_cm-1": "67i 52 56 95 111 118 126 138 200 231 241 254 271 298 306 353 372 460 502 513 566 619 810 943 994 1016 1081 1092 1099 1115 1145 1280 1346 1359 1402 1407 1421 1437 1442 1450 1462 1471 2926 2926 2936 2992 2992 3014 3020 3039 3075", "structure_Å": "C1 0.00 0.00 2.75; H2 0.58 -0.14 3.67; H3 0.47 0.79 2.14; H4 -1.02 0.34 2.99; N5 -0.03 -1.23 1.94; C6 -0.38 -2.38 2.55; C7 -0.81 -2.31 3.99; H8 -1.49 -3.13 4.24; H9 0.06 -2.36 4.66; H10 -1.33 -1.36 4.19; N11 -0.31 -3.63 1.97; C12 -0.54 -4.80 2.85; H13 0.08 -4.75 3.75; H14 -0.25 -5.70 2.28; H15 -1.60 -4.90 3.12; Si16 1.99 -3.72 1.14; Cl17 2.75 -2.65 2.80; Si(s) 0.40 -0.88 0.13; Si(s) -0.79 -4.03 0.13; Ir(s) 1.17 -2.95 -0.90; Ir(s) 3.18 -4.94 -0.40"}}, "run_times": ["a search for a fragment's poses with the learned potential PET-MAD (113 atoms): 2,568 s on 16 vCPUs (Intel Xeon).", "a search for a step's saddles with the learned potential PET-MAD (113 atoms): 1,870 s on 16 vCPUs (AMD EPYC).", "rev-vdW-DF2 search for a saddle and its ends in our DFT code, with the learned potential PET-MAD choosing the steps, 2 runs (113 atoms): 262 to 1,483 s each on 16 vCPUs (AMD EPYC, Intel Xeon).", "rev-vdW-DF2 relaxation of a slab in our DFT code (96 atoms): 55 s on 16 vCPUs (AMD EPYC).", "rev-vdW-DF2 single point on a slab in our DFT code, with a search for lower electronic states, 3 runs (96 to 113 atoms): 29 to 386 s each on 16 vCPUs (AMD EPYC, Intel Xeon).", "r²SCAN+rVV10 single point on a slab in our DFT code, with a search for lower electronic states, 2 runs (96 to 113 atoms): 116 to 274 s each on 16 vCPUs (AMD EPYC, Intel Xeon).", "optB88-vdW single point on a slab in our DFT code, with a search for lower electronic states, 2 runs (96 to 113 atoms): 31 to 45 s each on 16 vCPUs (AMD EPYC).", "RPBE single point on a slab in our DFT code, with a search for lower electronic states, 2 runs (96 to 113 atoms): 21 to 41 s each on 16 vCPUs (AMD EPYC).", "searches for saddles and their ends with a learned potential, and not DFT (113 atoms): 30 s on one shared H100.", "rev-vdW-DF2 force constants of an adsorbate by finite differences in our DFT code, 3 runs (113 atoms): 1,219 to 3,313 s each on 16 vCPUs (AMD EPYC, Intel Xeon)."]}